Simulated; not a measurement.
{"formula": "BiF3", "space_group": "Pnma", "property": "band gap", "method": {"name": "HSE06, without phonons or spin–orbit coupling, but for the values that name the coupling", "program": "dft", "known_error": "In our tests on 56 compounds of Tl, Pb or Bi, HSE06 without spin–orbit coupling missed the measured gap by 0.5 eV on average, and was usually too wide."}, "notes": ["HSE06's band edges were sought on its k-mesh, at points where the ground state's bands lie at or near their edges, and where its own levels pointed to a narrower gap. So a place that symmetry doesn't fix is usually taken from those bands, and is only rough.", "The change that spin–orbit coupling makes to the gap is from HSE06 made self-consistent with it.", "In our tests on 16 gaps under 4 eV, HSE06 with the coupling was 0.2 eV narrower than measured on average, and it can be 1 eV narrower in an ionic crystal.", "Coordinates of k are in the reciprocal axes of the conventional cell.", "The remaining notes are on the crystal's structure and ground state.", "A crystal with this formula and space group has been made, but this one began from another, predicted structure, and needn't have the same arrangement of atoms."], "structure": {"cell": {"a": 7.277, "b": 4.09, "c": 7.132}, "sites": [["Bi", "4c", 0.2239, 0.25, 0.1049], ["F", "4c", 0.0589, 0.25, 0.3695], ["F", "4c", 0.2084, 0.25, 0.7607], ["F", "4c", 0.4058, 0.25, 0.4685]], "relaxed_in": "r²SCAN", "starting_structure": "a calculated one from the Open Quantum Materials Database"}, "values": {"band_gap_eV": 6.77, "gap_type": "indirect", "valence_top_at": "zone-boundary point k = (0, 0.5, 0)", "conduction_bottom_at": "near k = (0.5, 0.48, 0.5)", "least_direct_gap_eV": 6.93, "least_direct_gap_at": "near k = (0.38, 0.48, 0.44)", "band_gap_with_spin_orbit_eV": 5.68, "gap_type_with_spin_orbit": "indirect, but nearly direct", "least_direct_gap_with_spin_orbit_eV": 5.69}, "ground_state": {"method": "r²SCAN", "program": "dft", "energy_above_hull_meV_per_atom": 21, "band_gap_eV": 5.9, "band_gap_with_spin_orbit_eV": 4.8, "magnetic_order": "none"}, "notes_on_the_results": {"notes": ["The remaining notes are on the crystal's structure and ground state.", "The crystal lies 21 meV per atom above another structure of this formula, in space group Pnma too but with its atoms arranged differently."]}, "run_times": {"this_property": ["HSE06 single point with band energies, 2 runs (16 atoms): 13 s (16 k-points, bands at 3 k-points) and 18 s (45 k-points, bands at 13 k-points) on 16 vCPUs (AMD EPYC).", "HSE06+SOC single point with band energies (16 atoms, 16 k-points, bands at 3 k-points): 91 s on 16 vCPUs (AMD EPYC).", "Together these used 33 vCPU-minutes."]}}